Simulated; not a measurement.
{"formula": "BaCo2(PO4)2", "space_group": "R-3", "property": "electronic permittivity and Born charges", "method": {"name": "HSE06 perturbation theory, with the ions held, on the structure from r²SCAN+U (U = 2.3 eV on Co), in its magnetic order", "program": "dft", "known_error": "In our tests of HSE06 on 15 magnetic insulators, beside four in which it gave no value or didn't finish, the electronic permittivity was typically 6% from the measured one, and no crystal's mean error was much over 10%, except in two compounds of Eu, whose values were 20 and 51% too high."}, "notes": ["The indices and the reflectance, at normal incidence, hold well below the gap and above the vibrations, and the polarisability is by Clausius and Mossotti's relation. A single permittivity is a mean over directions, and the single index and the reflectance follow from the mean electronic permittivity. The principal indices are listed lowest first, and the birefringence is their spread.", "Tensors have x along a and y in the plane of a and b, and a Born tensor is that of the atom at its site's listed position, with a row for each direction of the field. An element's sites are numbered in the structure's order.", "The structure's stability wasn't tested in HSE06.", "The remaining notes are on the crystal's structure and ground state.", "In our tests on oxides, the gap in r²SCAN with a U missed measured ones by 0.5 eV on average, and was about as often too wide as too narrow.", "r²SCAN+U can choose the wrong magnetic order, or give one to a crystal that really has none."], "caution": "The crystal's structure or ground state is in some doubt; see the notes after the results.", "structure": {"cell": {"a": 4.86, "c": 23.264}, "sites": [["Ba", "3a", 0, 0, 0], ["Co", "6c", 0, 0, 0.1703], ["P", "6c", 0, 0, 0.4256], ["O", "6c", 0, 0, 0.3605], ["O", "18f", 0.0116, 0.309, 0.5526]], "relaxed_in": "r²SCAN+U (U = 2.3 eV on Co)", "starting_structure": "a measured one from the Crystallography Open Database"}, "values": {"electronic_permittivity": 3.07, "refractive_index": 1.75, "principal_refractive_indices": [1.726, 1.764, 1.764], "birefringence": 0.038, "reflectance_below_the_gap": 0.075, "electronic_polarisability_Å3_per_formula_unit": 15.5, "electronic_permittivity_tensor": [[3.11, 0, 0], [0, 3.11, 0], [0, 0, 2.98]], "born_charges_e": [{"site": "Ba", "mean": 2.78, "tensor": [[2.75, -0.01, 0], [0.01, 2.75, 0], [0, 0, 2.84]]}, {"site": "Co", "mean": 2.25, "tensor": [[2.4, 0, 0], [0, 2.4, 0], [0, 0, 1.97]]}, {"site": "P", "mean": 3.61, "tensor": [[3.62, -0.01, 0], [0.01, 3.62, 0], [0, 0, 3.58]]}, {"site": "O1", "mean": -1.75, "tensor": [[-1.49, 0.01, 0], [-0.01, -1.49, 0], [0, 0, -2.28]]}, {"site": "O2", "mean": -1.83, "tensor": [[-1.68, 0.42, -0.37], [0.42, -2.26, 0.5], [-0.34, 0.46, -1.56]]}]}, "ground_state": {"method": "r²SCAN+U", "program": "dft", "energy_above_hull_meV_per_atom": 0, "magnetic_order": "ferromagnetic", "kind_of_order_is_decided_in_this_method": false}, "notes_on_the_results": {"notes": ["The remaining notes are on the crystal's structure and ground state.", "The magnetic order is undecided, since the lowest states are too close to rank with confidence."]}, "run_times": {"this_property": ["HSE06 single point (13 atoms, 25 k-points, spin-polarised): 52 s on 16 vCPUs (AMD EPYC).", "HSE06 DFPT permittivity and Born charges with their ground state (13 atoms, 25 k-points, spin-polarised): 7.5 min on 16 vCPUs (AMD EPYC).", "Together these used 2.2 vCPU-hours."]}}